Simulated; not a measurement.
{"material": "amorphous Ti₇₃Bi₂₇ oxide", "nominal_atomic_percent": {"Bi": 9.42, "O": 65.1, "Ti": 25.48}, "how_its_cells_were_made": "The learned potential PET-MAD-S 1.6 cooled 6 melts of about 102 atoms (starting temperature 3400 to 3800 K) at 75 to 83 K/ps, with its pressure corrected to DFT's, to 45% of their starting temperature, and then to 300 K in a few ps. VASP, in r²SCAN+rVV10 without spin, then relaxed each glass's atoms and volume at 0 K. Springs kept the hot anions from pairing. So fast a quench leaves more disorder than a real glass has, and the composition may really crystallise or unmix.", "cell": "Number 5 of 6. One cell's values scatter about the glass's.", "atoms_in_the_cell": {"Bi": 10, "O": 65, "Ti": 25}, "structure": {"method": "A learned potential's quench, last relaxed in r²SCAN+rVV10 by our DFT code.", "cubic_cell_side_angstrom": 10.865, "positions_angstrom": {"Bi": [[7.45, 9.53, 7.55], [6.59, 3.71, 4.04], [7.51, 7.27, 4.54], [10.77, 10.04, 5.59], [0.54, 3.94, 1.47], [3.6, 7.2, 10.82], [8.03, 3.39, 0.5], [1.66, 4.26, 9.11], [3.0, 1.91, 3.75], [9.9, 1.99, 8.52]], "O": [[4.04, 1.11, 0.39], [4.48, 3.39, 9.44], [0.16, 8.28, 0.85], [10.13, 8.23, 9.32], [10.64, 8.64, 3.43], [7.18, 1.92, 2.25], [8.47, 6.52, 8.04], [6.53, 10.63, 5.95], [3.24, 7.39, 8.14], [10.79, 3.66, 10.26], [7.57, 5.2, 5.36], [3.47, 0.81, 8.76], [4.67, 5.19, 0.87], [10.54, 1.04, 3.85], [5.96, 2.05, 7.86], [8.13, 10.56, 3.51], [4.14, 9.44, 10.75], [9.96, 6.19, 6.11], [5.8, 6.29, 3.34], [9.21, 8.81, 6.54], [9.33, 6.14, 3.71], [8.16, 9.29, 10.82], [1.1, 0.14, 0.18], [1.71, 10.68, 6.87], [3.13, 4.02, 4.07], [4.13, 9.2, 6.65], [5.77, 7.67, 0.87], [3.27, 3.45, 7.14], [3.87, 0.99, 5.85], [6.11, 2.28, 0.08], [0.16, 6.02, 8.67], [6.34, 10.28, 1.38], [7.25, 4.35, 8.03], [1.4, 2.16, 5.61], [9.81, 3.59, 6.75], [0.89, 8.23, 6.86], [0.86, 6.43, 3.03], [4.16, 6.47, 5.49], [5.23, 8.8, 4.13], [9.92, 1.01, 6.52], [8.15, 7.93, 2.31], [2.47, 3.57, 0.25], [9.66, 2.51, 1.74], [6.13, 10.72, 9.46], [6.49, 7.81, 6.61], [4.98, 0.51, 3.48], [6.26, 7.98, 9.18], [1.81, 10.26, 2.71], [1.47, 2.05, 2.13], [5.25, 4.07, 5.89], [7.37, 4.62, 2.11], [0.0, 3.92, 4.17], [5.2, 5.76, 8.11], [1.13, 2.2, 8.33], [2.02, 9.37, 9.31], [2.53, 8.25, 4.41], [9.66, 10.69, 1.44], [7.12, 5.6, 10.59], [1.64, 5.48, 5.82], [8.49, 2.53, 4.51], [3.21, 7.6, 2.09], [1.64, 6.13, 10.82], [9.82, 5.97, 0.84], [4.58, 2.77, 2.24], [9.84, 10.84, 9.21]], "Ti": [[8.81, 1.4, 3.12], [2.83, 10.76, 10.29], [10.43, 2.43, 5.29], [6.09, 9.26, 10.58], [0.23, 5.62, 4.63], [0.6, 0.47, 1.93], [4.18, 7.47, 3.77], [5.22, 1.47, 9.39], [8.6, 4.97, 6.85], [3.27, 4.68, 5.69], [2.46, 1.51, 7.04], [0.01, 6.82, 10.47], [6.87, 6.17, 8.91], [1.57, 8.38, 2.94], [2.41, 9.0, 7.6], [8.05, 9.7, 1.91], [9.95, 7.15, 2.37], [4.22, 3.37, 0.46], [4.71, 7.35, 7.03], [5.32, 3.78, 7.67], [10.3, 7.34, 7.6], [4.96, 10.44, 5.24], [9.99, 9.71, 10.53], [5.53, 1.11, 1.82], [6.21, 6.01, 1.42]]}}, "density": {"method": "The volume that VASP's r²SCAN+rVV10 gave after the learned potential's quench.", "known_error": "It was 4% from the measured density (root mean square) in 45 oxide glasses and dense films.", "g_per_cm3": 5.6}, "thermal_conductivity": {"method": "Calculated by the harmonic theory of Allen and Feldman, in r²SCAN+rVV10 without spin, by our plane-wave PAW DFT code. That relaxed the cell's atoms again at its volume, to 0.003 eV/Å, and found its force constants by perturbation theory, at 500 eV and Γ. They were interpolated to 4×4×4 wavevectors, with the long-ranged forces of the Born charges. A mode's diffusivity sums its couplings to the others by the heat flux, and we gave that sum's delta function a Gaussian's standard deviation of 1.1 meV, which is four spacings of the lower half of the modes. The modes have Bose–Einstein statistics, and the structure is frozen at every temperature. Anharmonicity, the long free paths of sound waves, any electrons' heat and a film's interfaces are left out.", "known_error": "It usually reads low, and it failed its check on films. For about 55 bulk oxide glasses at room temperature, it gave a median 0.8 of the measured value, and 0.65 to 1.1 for eight in ten. About a quarter of those were measured as diffusivities, which we multiplied by our own heat capacities. For 19 oxide and nitride films the median was 0.8 too, but that range was 0.5 to 1.6, and it predicted the changes between one laboratory's films no better than assuming none. In–Zn and In–Ga–Zn oxides read 0.45 to 0.75, and no oxide of Hf or Zr could be checked. Other temperatures are nearly unchecked, and the cold values can be much lower still, as Si₃N₄'s was at 100 K.", "at_300_k_w_per_m_k": 0.926, "along_x_y_and_z_at_300_k_w_per_m_k": [0.908, 0.926, 0.944], "by_temperature_w_per_m_k": {"100 K": 0.412, "150 K": 0.605, "200 K": 0.749, "250 K": 0.852, "300 K": 0.926, "400 K": 1.02, "500 K": 1.07, "600 K": 1.1}}, "dielectric_response": {"method": "Perturbation theory in r²SCAN+rVV10 by our DFT code, on a shifted 2×2×2 mesh, with the ions' part from the harmonic modes at Γ. One soft mode can dominate that part in a cell.", "known_error": "These weren't themselves checked against measurements. In 356 oxide cells both constants were a median 2% above those of a method in VASP, whose static constant erred by about 25% against measured oxides. That one was 1.6 to 1.8 times too high for five of nine films with much La or Zr, and only 0.4 to 0.6 of the four highest measured constants, those of Nb₂O₅, SrTa₂O₆, LaLuO₃ and a bismuth borate.", "electronic_dielectric_constant": 5.56, "static_dielectric_constant": 37.3, "mean_born_charges_e": {"Bi": 4.65, "O": -2.74, "Ti": 5.26}}, "run_times": ["r²SCAN+rVV10 relaxation, perturbation theory with a field and Allen–Feldman sums in our DFT code (100 atoms): 666 s on 16 vCPUs (AMD EPYC)."]}